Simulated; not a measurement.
{"material": "monolayer SnSe on TiS₂", "family": "contacts to monolayer semiconductors", "design": {"channel": "SnSe", "contact": "TiS2", "face": null}, "system": "monolayer SnSe on TiS₂", "channel": "SnSe", "contact": "TiS₂", "contact_structure": "1T", "contact_face": "(0001)", "method": "One unstrained sheet on a slab of the contact, relaxed in r²SCAN+rVV10 by our DFT code, with 0.1 eV of Gaussian smearing, from a structure that the learned potential PET-MAD had chosen and relaxed. The free sheet's HSE06 band edges, with spin–orbit shifts from r²SCAN in VASP, are placed by the electrostatic potential at the sheet's innermost atoms. The values are the cells' weighted mean.", "check_against_measurements": {"summary": "Against published spectra of 18 monolayers on clean conductors (such as those of Bruix et al.), hole barriers were 0.20 eV off (root mean square, and 0.64 at worst), and the change from one channel to another 0.13 eV off, while three monolayer transistors' electron barriers (Xing et al. and Liu et al.) were 0.16 to 0.63 eV under the calculated ones. The change from one contact to another is much less sure: in those spectra it was 0.23 eV off, no better than predicting no change (0.20), and in devices, mostly of thicker flakes that were calculated as one sheet, it was 0.34 eV off against 0.42, a gain that rests on one laboratory's series, with only 5 of 14 large calculated changes measured at half their size or more. One more measured contact gave no result, as its relaxation didn't settle. A later comparison, with one spectrum each of MoSSe, WSSe, PtTe₂, phosphorene, arsenene and PbI₂ (such as that of Sakano et al.), was worse: their hole barriers were 0.38 eV off (0.73 for phosphorene), and a change of channel 0.41 eV, against 0.73 for predicting none. Beyond those, only the dichalcogenides of Mo and W, PtSe₂, InSe and GaSe were compared. The other properties, the metallic compounds and most of the other contacts weren't.", "properties": {"electron barrier": {"bar": "missed, with an error of 0.23 eV in a change of contact in spectra, against 0.20 for predicting no change, though it met the bar in devices and, over all the spectra, for a change of channel", "least_change_taken_as_resolved": "0.45 eV"}, "hole barrier": {"bar": "missed, with an error of 0.23 eV in a change of contact in spectra, against 0.20 for predicting no change, though it met the bar in devices and, over all the spectra, for a change of channel", "least_change_taken_as_resolved": "0.45 eV"}}, "failed": {"a barrier's change between two contacts, against spectra": "an error in a change of 0.23 eV, against a bar of 0.40 and 0.20 for predicting no change, though it beat that against devices"}}, "limits": "This is an ideal, clean and static contact to an undoped sheet, unlike a metal that is evaporated straight onto one. The free sheet's edges are moved rigidly, which leaves out the contact's screening of the gap and the mixing of their states. Barriers read from transistors can be far lower. Only pure Fe, Co and Ni have spin, and no charge density wave is looked for, though a contact's free top layer can relax into one. The sheet can shift one thin slab's work function by up to about 0.3 eV.", "definitions": "The electron barrier is the sheet's conduction edge less the Fermi level, and the hole barrier the Fermi level less its valence edge. The spacing is between the two facing planes of atoms. The work of separation parts the two without letting either relax.", "free_sheet": {"structure": "puckered", "lattice_A": [4.163, 4.5], "ionisation_energy_eV": 4.752, "electron_affinity_eV": 3.206}, "values": {"electron_barrier_eV": 1.542, "hole_barrier_eV": 0.004, "work_function_of_slab_underside_eV": 5.912, "vacuum_level_change_on_adding_sheet_eV": -1.036, "rigid_work_of_separation_J_per_m2": 0.405, "spacing_between_outer_planes_A": 3.057}, "cells": [{"contact_thickness": "2 layers", "contact_strains": [0.0158, -0.0234], "area_A2": 149.88, "weight": 1, "values": {"electron_barrier_eV": 1.542, "hole_barrier_eV": 0.004, "work_function_of_slab_underside_eV": 5.912, "vacuum_level_change_on_adding_sheet_eV": -1.036, "rigid_work_of_separation_J_per_m2": 0.405, "spacing_between_outer_planes_A": 3.057}, "largest_force_eV_per_A": 0.013, "structure_from_learned_potential": {"cell_A": [[8.326, 9.0, 0.0], [-8.326, 9.0, 0.0], [0.0, 0.0, 28.758]], "symbols": ["Sn", "Sn", "Se", "Se", "Sn", "Sn", "Se", "Se", "Sn", "Sn", "Se", "Se", "Sn", "Sn", "Se", "Se", "Sn", "Sn", "Se", "Se", "Sn", "Sn", "Se", "Se", "Sn", "Sn", "Se", "Se", "Sn", "Sn", "Se", "Se", "S", "S", "S", "S", "S", "S", "S", "S", "S", "S", "S", "S", "S", "S", "S", "Ti", "Ti", "Ti", "Ti", "Ti", "Ti", "Ti", "Ti", "Ti", "Ti", "Ti", "Ti", "Ti", "Ti", "Ti", "S", "S", "S", "S", "S", "S", "S", "S", "S", "S", "S", "S", "S", "S", "S", "S", "S", "S", "S", "S", "S", "S", "S", "S", "S", "S", "S", "S", "S", "S", "Ti", "Ti", "Ti", "Ti", "Ti", "Ti", "Ti", "Ti", "Ti", "Ti", "Ti", "Ti", "Ti", "Ti", "Ti", "S", "S", "S", "S", "S", "S", "S", "S", "S", "S", "S", "S", "S", "S", "S"], "positions_A": [[-4.969, 5.822, 18.752], [-2.935, 8.146, 21.718], [-4.972, 6.242, 21.482], [-2.93, 8.492, 19.034], [-4.966, 10.376, 18.724], [-2.889, 12.683, 21.683], [-4.971, 10.837, 21.442], [-2.869, 13.075, 19.01], [-0.772, 1.34, 18.757], [1.271, 3.686, 21.686], [-0.785, 1.773, 21.465], [1.259, 4.083, 19.013], [-0.835, 5.912, 18.848], [1.236, 8.157, 21.758], [-0.859, 6.272, 21.578], [1.241, 8.424, 19.066], [-0.831, 10.336, 18.76], [1.272, 12.614, 21.68], [-0.826, 10.764, 21.467], [1.29, 12.942, 19.005], [-0.769, 14.901, 18.836], [1.314, 17.144, 21.714], [-0.751, 15.267, 21.566], [1.316, 17.496, 19.031], [3.361, 5.967, 18.913], [5.479, 8.154, 21.758], [3.362, 6.289, 21.643], [5.483, 8.428, 19.066], [3.366, 10.319, 18.804], [5.436, 12.62, 21.678], [3.36, 10.706, 21.5], [5.425, 12.951, 19.004], [4.986, 8.941, 15.697], [3.333, 5.916, 15.731], [1.664, 2.903, 15.734], [-0.021, -0.074, 15.727], [3.332, 11.923, 15.706], [1.678, 8.942, 15.695], [0.006, 5.914, 15.73], [-1.668, 2.914, 15.713], [1.662, 14.916, 15.743], [0.007, 11.916, 15.712], [-1.638, 8.926, 15.725], [-3.323, 5.915, 15.742], [-1.667, 14.915, 15.729], [-3.323, 11.904, 15.732], [-4.992, 8.92, 15.748], [3.336, 9.933, 14.245], [1.669, 6.934, 14.301], [0.006, 3.909, 14.298], [6.662, 9.93, 14.264], [1.667, 12.925, 14.287], [0.01, 9.93, 14.261], [-1.662, 6.925, 14.301], [-3.325, 3.924, 14.287], [0.005, 15.925, 14.302], [-1.664, 12.911, 14.295], [-3.322, 9.923, 14.306], [-4.991, 6.918, 14.313], [5.0, 6.934, 14.3], [3.334, 3.902, 14.303], [-6.659, 9.922, 14.308], [3.333, 7.931, 12.875], [1.673, 4.94, 12.901], [0.012, 1.945, 12.876], [6.665, 7.935, 12.882], [1.664, 10.966, 12.853], [0.002, 7.934, 12.881], [-1.655, 4.95, 12.89], [5.002, 10.965, 12.854], [-0.005, 13.952, 12.889], [-1.673, 10.946, 12.874], [-3.331, 7.942, 12.9], [3.333, 13.961, 12.887], [-3.334, 13.941, 12.899], [-4.994, 10.935, 12.892], [-6.656, 7.943, 12.901], [4.996, 9.0, 9.836], [3.33, 6.0, 9.836], [1.665, 3.0, 9.836], [0.0, 0.0, 9.836], [3.33, 12.001, 9.836], [1.665, 9.0, 9.836], [0.0, 6.0, 9.836], [-1.665, 3.0, 9.836], [1.665, 15.001, 9.836], [0.0, 12.001, 9.836], [-1.665, 9.0, 9.836], [-3.33, 6.0, 9.836], [-1.665, 15.001, 9.836], [-3.33, 12.001, 9.836], [-4.996, 9.0, 9.836], [3.33, 10.001, 8.419], [1.665, 7.0, 8.419], [0.0, 4.0, 8.419], [6.661, 10.001, 8.419], [1.665, 13.001, 8.419], [0.0, 10.001, 8.419], [-1.665, 7.0, 8.419], [-3.33, 4.0, 8.419], [0.0, 16.001, 8.419], [-1.665, 13.001, 8.419], [-3.33, 10.001, 8.419], [-4.996, 7.0, 8.419], [4.996, 7.0, 8.419], [3.33, 4.0, 8.419], [-6.661, 10.001, 8.419], [3.33, 8.0, 7.0], [1.665, 5.0, 7.0], [0.0, 2.0, 7.0], [6.661, 8.0, 7.0], [1.665, 11.001, 7.0], [0.0, 8.0, 7.0], [-1.665, 5.0, 7.0], [4.996, 11.001, 7.0], [0.0, 14.001, 7.0], [-1.665, 11.001, 7.0], [-3.33, 8.0, 7.0], [3.33, 14.001, 7.0], [-3.33, 14.001, 7.0], [-4.996, 11.001, 7.0], [-6.661, 8.0, 7.0]]}, "structure_after_dft": {"cell_A": [[8.326, 9.0, 0.0], [-8.326, 9.0, 0.0], [0.0, 0.0, 28.758]], "symbols": ["Sn", "Sn", "Se", "Se", "Sn", "Sn", "Se", "Se", "Sn", "Sn", "Se", "Se", "Sn", "Sn", "Se", "Se", "Sn", "Sn", "Se", "Se", "Sn", "Sn", "Se", "Se", "Sn", "Sn", "Se", "Se", "Sn", "Sn", "Se", "Se", "S", "S", "S", "S", "S", "S", "S", "S", "S", "S", "S", "S", "S", "S", "S", "Ti", "Ti", "Ti", "Ti", "Ti", "Ti", "Ti", "Ti", "Ti", "Ti", "Ti", "Ti", "Ti", "Ti", "Ti", "S", "S", "S", "S", "S", "S", "S", "S", "S", "S", "S", "S", "S", "S", "S", "S", "S", "S", "S", "S", "S", "S", "S", "S", "S", "S", "S", "S", "S", "S", "Ti", "Ti", "Ti", "Ti", "Ti", "Ti", "Ti", "Ti", "Ti", "Ti", "Ti", "Ti", "Ti", "Ti", "Ti", "S", "S", "S", "S", "S", "S", "S", "S", "S", "S", "S", "S", "S", "S", "S"], "positions_A": [[-4.971, 5.832, 18.72], [-2.927, 8.135, 21.647], [-4.97, 6.227, 21.439], [-2.926, 8.474, 18.964], [-4.971, 10.37, 18.635], [-2.897, 12.658, 21.635], [-4.97, 10.805, 21.351], [-2.886, 13.079, 18.968], [-0.764, 1.362, 18.69], [1.286, 3.66, 21.635], [-0.772, 1.764, 21.396], [1.276, 4.085, 18.968], [-0.844, 5.906, 18.783], [1.24, 8.159, 21.692], [-0.841, 6.273, 21.502], [1.24, 8.466, 19.007], [-0.847, 10.362, 18.696], [1.269, 12.606, 21.641], [-0.838, 10.76, 21.4], [1.281, 12.94, 18.972], [-0.767, 14.9, 18.778], [1.314, 17.134, 21.646], [-0.77, 15.268, 21.497], [1.312, 17.474, 18.962], [3.36, 5.964, 18.83], [5.48, 8.158, 21.691], [3.36, 6.314, 21.546], [5.481, 8.466, 19.005], [3.36, 10.361, 18.747], [5.449, 12.609, 21.641], [3.36, 10.719, 21.443], [5.435, 12.947, 18.972], [4.99, 8.939, 15.651], [3.332, 5.924, 15.684], [1.666, 2.901, 15.688], [-0.015, -0.07, 15.672], [3.332, 11.924, 15.674], [1.674, 8.939, 15.651], [0.002, 5.925, 15.683], [-1.662, 2.912, 15.674], [1.663, 14.932, 15.698], [-0.0, 11.913, 15.674], [-1.647, 8.931, 15.67], [-3.324, 5.932, 15.697], [-1.664, 14.926, 15.683], [-3.328, 11.902, 15.687], [-4.994, 8.929, 15.687], [3.332, 9.935, 14.216], [1.67, 6.931, 14.257], [0.004, 3.921, 14.26], [6.655, 9.933, 14.223], [1.665, 12.938, 14.266], [0.01, 9.933, 14.222], [-1.657, 6.932, 14.252], [-3.328, 3.937, 14.265], [-0.006, 15.933, 14.254], [-1.667, 12.923, 14.259], [-3.323, 9.927, 14.245], [-4.994, 6.93, 14.264], [4.993, 6.931, 14.256], [3.331, 3.912, 14.268], [-6.664, 9.927, 14.246], [3.332, 7.946, 12.841], [1.67, 4.944, 12.865], [0.005, 1.956, 12.84], [6.658, 7.946, 12.844], [1.667, 10.975, 12.832], [0.006, 7.946, 12.844], [-1.662, 4.955, 12.86], [4.997, 10.974, 12.832], [0.0, 13.956, 12.86], [-1.667, 10.957, 12.839], [-3.329, 7.949, 12.857], [3.332, 13.964, 12.862], [-3.332, 13.944, 12.864], [-4.994, 10.949, 12.85], [-6.66, 7.949, 12.858], [4.996, 9.0, 9.912], [3.33, 6.0, 9.912], [1.665, 3.0, 9.912], [0.0, 0.0, 9.912], [3.33, 12.001, 9.912], [1.665, 9.0, 9.912], [0.0, 6.0, 9.912], [-1.665, 3.0, 9.912], [1.665, 15.001, 9.912], [0.0, 12.001, 9.912], [-1.665, 9.0, 9.912], [-3.33, 6.0, 9.912], [-1.665, 15.001, 9.912], [-3.33, 12.001, 9.912], [-4.996, 9.0, 9.912], [3.33, 10.001, 8.5], [1.665, 7.0, 8.5], [0.0, 4.0, 8.5], [6.661, 10.001, 8.5], [1.665, 13.001, 8.5], [0.0, 10.001, 8.5], [-1.665, 7.0, 8.5], [-3.33, 4.0, 8.5], [0.0, 16.001, 8.5], [-1.665, 13.001, 8.5], [-3.33, 10.001, 8.5], [-4.996, 7.0, 8.5], [4.996, 7.0, 8.5], [3.33, 4.0, 8.5], [-6.661, 10.001, 8.5], [3.33, 8.0, 7.088], [1.665, 5.0, 7.088], [0.0, 2.0, 7.088], [6.661, 8.0, 7.088], [1.665, 11.001, 7.088], [0.0, 8.0, 7.088], [-1.665, 5.0, 7.088], [4.996, 11.001, 7.088], [0.0, 14.001, 7.088], [-1.665, 11.001, 7.088], [-3.33, 8.0, 7.088], [3.33, 14.001, 7.088], [-3.33, 14.001, 7.088], [-4.996, 11.001, 7.088], [-6.661, 8.0, 7.088]]}}], "notes_on_the_results": {"notes": ["in the slab's own method the sheet's valence edge lies at +0.09 eV from the Fermi level, so with 0.1 eV of smearing holes enter that band and hold the Fermi level there; the hole barrier uses HSE06's edge with its spin–orbit shift, which lies at −0.10 eV from that one"]}, "run_times": ["starting structure from the learned potential PET-MAD (122 atoms): 61 s on 16 vCPUs (AMD EPYC).", "r²SCAN+rVV10 relaxation in our DFT code (122 atoms): 399 s on 60 vCPUs (AMD EPYC).", "r²SCAN+rVV10 single point in our DFT code (122 atoms): 189 s on 60 vCPUs (AMD EPYC).", "r²SCAN+rVV10 single points on the whole and its two parts in our DFT code (122 atoms): 272 s on 60 vCPUs (AMD EPYC)."]}